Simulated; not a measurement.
{"formula": "Bi2AsSe", "space_group": "P2/c", "property": "plasma frequency and Fermi velocity", "method": {"name": "r²SCAN+rVV10", "program": "The DFT code and BoltzTraP2 26.3.1", "known_error": "In our tests on 28 metals, its plasma frequencies missed the measured ones by 13% in the median and were mostly too high, most of all in the magnets Fe and FeSn, at 1.7 and 2.6 times the measured."}, "notes": ["BoltzTraP2 interpolated the bands from 15894 irreducible k-points. The sums over the Fermi surface are at 300 K, without spin–orbit coupling. The plasma frequency is Drude's, unscreened. All electrons are taken to have one mean free path λ, which isn't calculated. Correlations that make electrons heavier are left out."], "structure": {"cell": {"a": 6.049, "b": 6.083, "c": 12.651, "beta": 109.89}, "sites": [["Bi", "4g", 0.1383, 0.2104, 0.1134], ["Bi", "4g", 0.3544, 0.3151, 0.8739], ["As", "4g", 0.1692, 0.3329, 0.6363], ["Se", "4g", 0.3281, 0.1717, 0.3583]], "relaxed_in": "r²SCAN+rVV10", "starting_structure": "a calculated one from the Alexandria database"}, "values": {"plasma_frequency_eV": 4.97, "rms_fermi_velocity_1e5_m_per_s": 7.66, "resistivity_times_mean_free_path_1e-16_ohm_m2": 16.6, "lowest_plasma_frequency_eV": 4.42, "highest_plasma_frequency_eV": 5.36, "resistivity_times_mean_free_path_along_best_axis_1e-16_ohm_m2": 14.7, "resistivity_times_mean_free_path_along_worst_axis_1e-16_ohm_m2": 18.8}, "ground_state": {"method": "r²SCAN+rVV10", "program": "dft", "energy_above_hull_meV_per_atom": 100, "magnetic_order": "none"}, "notes_on_the_results": {"notes": ["The plasma frequency is 5.36 eV at 2° from a, 5.08 at 2° from the normal to the ab plane and 4.42 along b, with a root mean square of 4.97. On their own k-mesh, these sums have 0.44 states per eV and atom at the Fermi level.", "The resistivity times λ is 14.7 × 10⁻¹⁶ Ω m² at 5° from a, 16.9 at 5° from the normal to the ab plane and 18.8 along b, with a harmonic mean of 16.6."]}, "run_times": {"this_property": ["r²SCAN+rVV10 single point with band energies, 34 runs (16 atoms, 120 k-points): from 25 s (bands at 55 k-points) to 2.1 min (bands at 1,095 k-points) on 16 vCPUs, summing to 48 min.", "BoltzTraP2, band interpolation and Boltzmann transport, 5 runs (16 atoms): from 8 s (10 bands, 55 irreducible k-points) to 58 s (12 bands, 2,656 irreducible k-points) on 4 vCPUs (AMD EPYC), summing to 1.8 min.", "BoltzTraP2, band interpolation and Boltzmann transport, 2 runs (16 atoms, 12 bands): 3.5 min (7,671 irreducible k-points) and 15 min (15,894 irreducible k-points) on 32 vCPUs (AMD EPYC).", "Together these used 23 vCPU-hours."]}}